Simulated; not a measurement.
{"formula": "KZnF3", "space_group": "Pm-3m", "property": "the electronic and static permittivities, Born charges and optical vibrations at Γ", "method": {"name": "the dielectric response, starting from the crystal as relaxed in r²SCAN+rVV10", "program": "our DFT code", "run_in": "r²SCAN+rVV10", "as_run": ["Our DFT code calculated the response to a field by perturbation theory in r²SCAN, and the vibrations at Γ from displacements in r²SCAN+rVV10, for the relaxed crystal."], "by_quantity": ["birefringence: r²SCAN, of the electrons alone, at long wavelengths; in size", "electronic permittivity: r²SCAN", "refractive index: r²SCAN, of the electrons alone, at long wavelengths"], "in_general": "Perturbation theory gives the electronic permittivity and, except in most magnets, the Born charges. Where it can't take the ground state's functional, another stands in. Harmonic vibrations give the ions' part. Against measurements, r²SCAN's electronic permittivity was typically 5% off (HSE06's 2%), at worst 31% high or 66% low, and the top frequency 3%. Across 120 crystals, r²SCAN's static permittivity was typically 4% off below 20, and 21% above. Our DFT code gives the electrons' response and force constants. A repeat uses VASP. Our own scripts take slopes where runs give only forces or Berry phases, impose symmetry and sum rules, find the modes, and apply Gonze and Lee's formulas."}, "notes": ["Our DFT code calculated the response to a field by perturbation theory in r²SCAN, and the vibrations at Γ from displacements in r²SCAN+rVV10, for the relaxed crystal."], "structure": {"cell": {"a": 4.027}, "sites": [["K", "1a", 0, 0, 0], ["Zn", "1b", 0.5, 0.5, 0.5], ["F", "3c", 0, 0.5, 0.5]], "relaxed_in": "r²SCAN+rVV10", "starting_structure": "a measured one from the Crystallography Open Database"}, "values": {"electronic_permittivity": "2.28 (in r²SCAN)", "static_permittivity": 8.0, "refractive_index": "1.509 (in r²SCAN)", "birefringence": "0 (in r²SCAN)", "lowest_optical_vibration_at_Γ_in_cm⁻¹": 137, "highest_vibration_at_Γ_without_the_longitudinal_shift_in_cm⁻¹": 441, "highest_vibration_at_Γ_with_the_longitudinal_shift_in_cm⁻¹": 512}, "notes_on_the_results": {"notes": ["Electronic permittivity ε∞, with the ions held: 2.28. Well below the gap and above the vibrations, the mean gives a refractive index of 1.509.", "Born charges in e, as means over directions: K +1.19, Zn +2.30, F −1.16 (principal values −1.68, −0.90 and −0.90).", "Static permittivity, with the ions free and the cell held: 7.99. Of the 5.71 that the ions add to the mean, 3.48 comes from the vibration at 191 cm⁻¹ (kinetic energy 65% F and 35% Zn), 1.69 from that at 137 cm⁻¹ (76% K and 14% Zn) and 0.55 from that at 441 cm⁻¹ (90% F and 10% Zn). The polar vibrations' mean frequency, weighted by what each adds and taken over inverse squares, is 174 cm⁻¹.", "Optical vibrations at Γ, without the longitudinal shift, in cm⁻¹: 137* (×3), 160 (×3), 191* (×3), 441* (×3). Those marked * are infrared-active. The lowest one's kinetic energy is 76% K and 14% Zn, and the highest one's 90% F and 10% Zn. With the field that a long polar wave brings, the highest frequency in any direction is 512 cm⁻¹, and that vibration's kinetic energy is 80% F and 18% Zn."]}, "run_times": {"this_calculation": ["Our DFT code, r²SCAN+rVV10 finite-difference Γ-point phonons with their ground state (5 atoms, 128 k-points): 1.8 min on 4 vCPUs (Intel Xeon).", "Our DFT code, r²SCAN DFPT permittivity and Born charges with their ground state (5 atoms, 128 k-points): 5 s on 4 vCPUs (AMD EPYC).", "Together these used 7.5 vCPU-minutes."]}}